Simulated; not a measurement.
{"formula": "YRhNpO6", "space_group": "P-31c", "property": "effective masses", "method": {"name": "r²SCAN without spin–orbit coupling or phonons, as the bare bands' conductivity masses, averaged over each edge's carriers at 300 K", "program": "The DFT code and BoltzTraP2 26.3.1", "known_error": "We have no test on magnets or on bands as narrow as its electrons', whose masses depend strongly on the functional, and whose real carriers often hop as small polarons."}, "notes": ["A carrier's mass is the harmonic mean over directions.", "The distance to the next band is the least at one k-point, among the states within 0.1 eV of the edge.", "A density-of-states mass is that of one band with both spins which would hold as many carriers.", "The moments are held in their order, which a real crystal may have lost at 300 K. Another order, even of nearly the same energy, can halve or double a heavy mass.", "In reality an actinide's 5f bands are much changed by spin–orbit coupling and by correlation, which are left out, so the figures for any edge that is made of them are only a rough guide.", "The remaining notes are on the crystal's structure and ground state.", "A partly filled 5f shell has several states in r²SCAN, and a calculation can end in one that is up to 0.1 eV per atom above the lowest, with another gap and another ranking of the magnetic orders.", "The ground state's moments on neptunium are the spins alone, without the orbital moments that spin–orbit coupling brings. The real moments on neptunium, and their order, may be quite different, or they may vanish.", "r²SCAN puts the filled 5f levels of neptunium too high and the empty ones too low, so the real gap may be much wider than r²SCAN's, as it was by 1.5 to 2 eV in our tests of three dioxides.", "With spin–orbit coupling a gap in r²SCAN is usually too narrow, so it needn't be nearer the real one than the gap without.", "r²SCAN can choose the wrong magnetic order, or give one to a crystal that really has none."], "caution": "Some of these results are doubtful; see the notes after them.", "values": {"electron_mass_mₑ": 4.9, "electron_masses_by_direction_mₑ": {"in the ab plane": 3.7, "along c": 16}, "electron_density_of_states_mass_mₑ": 6.5, "effective_density_of_conduction_states_at_300_K_per_cm3": 4.2e+20, "conduction_bottom_at": "M", "distance_to_the_next_conduction_band_of_its_spin_eV": 0.0, "distance_to_the_conduction_bottom_of_the_other_spin_eV": 0.09, "hole_mass_mₑ": 2.7, "hole_masses_by_direction_mₑ": {"in the ab plane": 2.7, "along c": 2.8}, "hole_density_of_states_mass_mₑ": 6.0, "effective_density_of_valence_states_at_300_K_per_cm3": 3.7e+20, "valence_top_at": "Γ", "distance_to_the_next_valence_band_of_its_spin_eV": 0.0, "distance_to_the_valence_top_of_the_other_spin_eV": 0.01}, "structure": {"cell": {"a": 5.222, "c": 10.123}, "sites": [["Y", "2b", 0, 0, 0], ["Rh", "2c", "1/3", "2/3", 0.25], ["Np", "2d", "2/3", "1/3", 0.25], ["O", "12i", 0.0077, 0.3504, 0.1367]], "relaxed_in": "r²SCAN", "starting_structure": "a calculated one from the Alexandria database"}, "ground_state": {"method": "r²SCAN", "program": "dft", "energy_above_hull_meV_per_atom": 18, "magnetic_order": "ferromagnetic", "kind_of_order_is_decided_in_this_method": false}, "notes_on_the_results": {"notes": ["Two bands of one spin meet at the valence top, to within 5 meV.", "The gap of these bands, 1.53 eV, is well under HSE06's, 2.76, so their edges may be other states than the real ones, or have other shapes.", "The remaining notes are on the crystal's structure and ground state.", "The magnetic order is undecided, since the lowest states are too close to rank with confidence."]}, "run_times": {"this_property": ["r²SCAN single point with band energies, 6 runs (18 atoms, 196 k-points, spin-polarised): from 37 s (bands at 35 k-points) to 96 s (bands at 320 k-points) on 16 vCPUs, summing to 5.2 min.", "BoltzTraP2, band interpolation and Boltzmann transport (18 atoms, 26 bands, 510 irreducible k-points): 50 s on 4 vCPUs (AMD EPYC).", "Together these used 87 vCPU-minutes."]}}